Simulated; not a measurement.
{"formula": "AgFeCr2O8", "space_group": "P-3m1", "property": "magnetocrystalline anisotropy and orbital moments", "method": {"name": "r²SCAN with spin–orbit coupling, in the projected form, by second variation", "program": "dft", "known_error": "On insulators with first-row d³ or high-spin d⁵ ions in our tests, it missed the measured anisotropy by up to 0.35 meV per magnetic atom. On eight of those in the DFT code, second variation missed by up to 0.13 meV, which was half of that crystal's measured value, and gave the wrong sign for one with a tiny anisotropy. r²SCAN has no unique form for spins that can tilt. On 60 random magnets with small cells, in the DFT code but with older PAW data and coarser k-meshes, the spin–orbit part in its multicollinear form, which we trust less, differed from the projected form's by a median of 21%, and had the other sign for 6. In the projected form, second variation came within 10% of self-consistent runs for 56 of the 58 of those that had both."}, "notes": ["These values belong to the calculated collinear order, which may well not be the real one, and another order would have others.", "The anisotropy field is 2K/M, the magnetic hardness is √(K/μ₀M²), and the bound on the energy product is for a coercivity as large as that field.", "The anisotropy is for 0 K, and includes the dipolar energy. We haven't tested the orbital moments against measurements.", "An element's sites are numbered as they come in the structure.", "The remaining notes are on the crystal's structure and ground state.", "In our tests on oxides, the gap in r²SCAN with a U missed measured ones by 0.5 eV on average, and was about as often too wide as too narrow.", "r²SCAN+U can choose the wrong magnetic order, or give one to a crystal that really has none."], "caution": "Some of these results are doubtful; see the notes after them.", "structure": {"cell": {"a": 5.475, "c": 6.312}, "sites": [["Ag", "1a", 0, 0, 0], ["Fe", "1b", 0, 0, 0.5], ["Cr", "2d", "1/3", "2/3", 0.2261], ["O", "2d", "1/3", "2/3", 0.9751], ["O", "6i", 0.1667, 0.8333, 0.3087]], "relaxed_in": "r²SCAN+U (U = 2.5 eV on Fe and 1 eV on Cr)", "starting_structure": "a calculated one from the Alexandria database"}, "values": {"anisotropy_constant_MJ_per_m3": 0.076, "anisotropy_energy_meV_per_magnetic_atom": 0.078, "easy_axis": "c", "direction_is_clear_of_the_known_error": false, "anisotropy_field_T": 0.54, "magnetic_hardness_parameter": 0.87, "bound_on_the_energy_product_kJ_per_m3": 25, "spin_magnetisation_T": 0.36, "orbital_moments_μB": {"spins along c": {"Ag": 0.002, "Fe": 0.017}, "spins along a": {"Ag": 0.004, "Fe": 0.012}}}, "ground_state": {"method": "r²SCAN+U", "program": "dft", "energy_above_hull_meV_per_atom": 27, "magnetic_order": "ferromagnetic", "kind_of_order_is_decided_in_this_method": false}, "notes_on_the_results": {"notes": ["Spin–orbit coupling is added to the collinear state by second variation. In r²SCAN the spin moments within atomic spheres are Fe 3.88, Cr 0.06, O2 0.09 μB. This calculation leaves out the U, so its moments and gap differ from the ground state's. Without spin–orbit coupling, and on a rough k-mesh, the gap is about 0.9 eV.", "The easy axis comes out as c. Spins at right angles to it, along a, cost 0.078 meV per magnetic atom more, so K = 0.076 MJ/m³, to within about 0.001 from the k-points and their smearing. In our tests on insulators semilocal functionals have missed by as much as this K, so which direction is easiest is in some doubt.", "In meV per magnetic atom, the energy along a less that along c is made of +0.087 from spin–orbit coupling in second variation and −0.009 from the dipolar fields between the atoms (without a sample's shape). Half the change in each element's spin–orbit energy is Ag +0.063, Fe +0.066, Cr −0.041, O −0.003. That splits what two elements cause together equally between them, and would add up to the first part if second order were exact.", "Orbital moments are means over a site's atoms, projected on orthogonalised (Löwdin) atomic orbitals, in second variation, and positive where parallel to the atom's spin.", "The dipolar part is summed over the spin density of the run without spin–orbit coupling. It leaves out each atom's field on itself, taking an atom to be all the points that lie nearest to it. With touching spheres as the atoms, it would be −0.011 meV per magnetic atom, in place of −0.009.", "In its projected form, r²SCAN sees the spin density only along the direction that is being tested, so a tilt of the spins away from that direction has no exchange field.", "The finest k-mesh has 1,000 points, with a smearing of 0.05 eV. The directions are compared by their free energies at that smearing. The PAW data and the cutoff, of 594 eV, are the defaults of the DFT code.", "The remaining notes are on the crystal's structure and ground state.", "The magnetic order is undecided, since the lowest states are too close to rank with confidence."]}, "run_times": {"this_property": ["r²SCAN single point, 2 runs (12 atoms, spin-polarised): 20 s (72 k-points) and 21 s (5×5×5 k-mesh) on 4 vCPUs (Intel Xeon).", "NumPy and SciPy, dipolar sum over the spin density: 12 s on 4 vCPUs (Intel Xeon).", "r²SCAN single point with force-theorem magnetic anisotropy, continued from the converged state (12 atoms, 5×5×5 k-mesh, 10×10×10 k-mesh for the non-self-consistent bands, spin-polarised): 3.3 min on 4 vCPUs (Intel Xeon).", "Together these used 17 vCPU-minutes."]}}